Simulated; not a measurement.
{"formula": "K2BaBr6", "space_group": "P-1", "property": "effective masses", "method": {"name": "r²SCAN+rVV10 without spin–orbit coupling or phonons, as the bare bands' conductivity masses, averaged over each edge's carriers at 300 K", "program": "The DFT code and BoltzTraP2 26.3.1"}, "notes": ["A carrier's mass is the harmonic mean over directions.", "The distance to the next band is the least at one k-point, among the states within 0.1 eV of the edge.", "Coordinates of k are in the reciprocal axes of the conventional cell.", "The remaining notes are on the crystal's structure and ground state.", "The gap of a halide in r²SCAN+rVV10 is typically 25 to 35% too narrow, by our tests."], "caution": "Some of these results are doubtful; see the notes after them.", "values": {"electron_mass_mₑ": 6.7, "electron_masses_by_direction_mₑ": {"at 18° from [1−10]": 2.8, "at 13° from [110]": 15, "at 6° from the normal to the ab plane": 47}, "electron_density_of_states_mass_mₑ": 8.5, "effective_density_of_conduction_states_at_300_K_per_cm3": 6.2e+20, "conduction_bottom_at": "zone-boundary point k = (0, 0.5, 0)", "distance_to_the_next_conduction_band_eV": 2.22, "hole_mass_mₑ": 4.2, "hole_masses_by_direction_mₑ": {"at 3° from a": 1.6, "at 17° from [011]": 14, "at 7° from [01−1]": 42}, "hole_density_of_states_mass_mₑ": 8.0, "effective_density_of_valence_states_at_300_K_per_cm3": 5.7e+20, "valence_top_at": "near k = (0.5, 0.57, 0.21)", "distance_to_the_next_valence_band_eV": 0.11}, "structure": {"cell": {"a": 4.681, "b": 7.977, "c": 8.991, "alpha": 69, "beta": 82.82, "gamma": 76.11}, "sites": [["K", "2i", 0.23, 0.6152, 0.7102], ["Ba", "1a", 0, 0, 0], ["Br", "2i", 0.1631, 0.6634, 0.3223], ["Br", "2i", 0.3036, 0.1009, 0.5511], ["Br", "2i", 0.3601, 0.2557, 0.0701]], "relaxed_in": "r²SCAN+rVV10", "starting_structure": "a calculated one from the Alexandria database"}, "ground_state": {"method": "r²SCAN+rVV10", "program": "dft", "energy_above_hull_meV_per_atom": 41, "magnetic_order": "none"}, "notes_on_the_results": {"notes": ["HSE06 puts the valence top at zone-boundary point k = (0, 0.5, 0), so the holes' masses may differ from these."], "on_the_method": {"known_error": "We have no test on bands as narrow as its electrons' and holes', whose masses depend strongly on the functional, and whose real carriers often hop as small polarons."}}, "run_times": {"this_property": ["r²SCAN+rVV10 single point with band energies, 5 runs (9 atoms, 36 k-points): from 7 s (bands at 101 k-points) to 30 s (bands at 320 k-points) on 16 vCPUs, summing to 76 s.", "r²SCAN+rVV10 single point with band energies (9 atoms, 36 k-points, bands at 2 k-points): 16 s on 4 vCPUs (Intel Xeon).", "BoltzTraP2, band interpolation and Boltzmann transport (9 atoms, 4 bands, 608 irreducible k-points): 7 s on 4 vCPUs (Intel Xeon).", "Together these used 22 vCPU-minutes."]}}